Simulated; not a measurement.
{"material": "amorphous Si₁₂Te₈₂Se₆", "nominal_atomic_percent": {"Se": 6.0, "Si": 12.0, "Te": 82.0}, "how_its_cells_were_made": "A learned potential (a NEP) cooled 6 melts of about 100 atoms (starting temperature 1200 K) at 0.7 K/ps, under 0.3 GPa, and another, PET-MAD, annealed them. VASP, in r²SCAN+rVV10 without spin, then relaxed each glass's atoms and volume at 0 K. The melts were cooled under a load, which was chosen to bring six trial glasses near their measured densities. So fast a quench leaves more disorder than a real glass has, and the composition may really crystallise or unmix.", "cell": "Number 1 of 5. One cell's values scatter about the glass's.", "atoms_in_the_cell": {"Se": 6, "Si": 12, "Te": 82}, "structure": {"method": "A learned potential's quench, last relaxed in r²SCAN+rVV10 by our DFT code.", "cubic_cell_side_angstrom": 15.304, "positions_angstrom": {"Se": [[13.48, 10.65, 3.0], [3.97, 12.26, 4.54], [4.24, 10.5, 1.5], [7.21, 10.6, 3.98], [1.03, 12.51, 2.36], [14.36, 14.53, 11.43]], "Si": [[5.55, 11.77, 2.93], [0.45, 11.68, 0.29], [2.09, 8.45, 8.93], [15.06, 9.02, 2.57], [12.23, 8.84, 3.67], [2.67, 11.06, 3.08], [2.19, 11.97, 8.13], [15.02, 14.08, 13.58], [14.97, 1.4, 11.87], [9.1, 13.7, 11.87], [8.79, 10.75, 2.31], [11.05, 1.46, 11.61]], "Te": [[10.71, 14.68, 10.16], [9.67, 11.18, 8.43], [12.15, 11.74, 11.17], [1.86, 2.2, 10.8], [13.76, 6.41, 7.12], [7.17, 8.2, 8.44], [8.31, 2.07, 2.07], [3.63, 9.95, 7.55], [10.87, 6.04, 8.92], [12.5, 4.15, 14.58], [1.62, 9.09, 4.28], [0.71, 9.19, 0.24], [8.53, 6.42, 5.48], [5.3, 6.81, 6.97], [1.84, 5.51, 1.61], [2.84, 2.58, 4.65], [0.75, 12.63, 6.19], [9.23, 11.14, 11.48], [2.9, 6.06, 8.69], [10.38, 11.2, 5.63], [3.54, 0.79, 6.79], [7.29, 1.34, 14.9], [5.2, 3.17, 9.67], [13.51, 12.7, 15.09], [10.35, 12.8, 2.39], [9.32, 14.23, 4.54], [13.92, 12.78, 7.97], [1.77, 12.58, 13.64], [6.83, 14.81, 11.61], [6.92, 3.99, 7.68], [5.42, 4.66, 0.22], [10.89, 5.09, 5.17], [9.36, 2.56, 8.17], [5.11, 5.5, 11.27], [11.67, 9.0, 14.46], [3.13, 5.9, 14.4], [7.13, 12.17, 8.02], [14.98, 8.84, 8.23], [7.0, 4.99, 13.28], [4.58, 1.63, 0.02], [14.81, 0.63, 7.97], [9.85, 2.53, 5.1], [7.46, 8.26, 14.48], [5.2, 8.9, 12.88], [15.25, 4.52, 14.2], [11.69, 13.92, 6.15], [5.26, 4.04, 3.79], [0.82, 3.18, 7.75], [13.03, 0.7, 2.11], [13.4, 9.6, 12.39], [2.26, 9.32, 11.31], [7.72, 15.02, 7.72], [9.92, 13.79, 14.24], [13.7, 6.93, 2.88], [6.57, 13.81, 1.85], [8.99, 2.79, 11.08], [2.04, 0.63, 2.87], [8.36, 6.23, 10.07], [0.53, 6.81, 12.61], [12.36, 6.95, 11.11], [13.07, 2.87, 10.99], [7.22, 6.14, 2.91], [3.57, 6.31, 3.63], [5.57, 12.72, 12.88], [7.65, 10.95, 0.05], [5.94, 15.26, 5.63], [0.5, 11.4, 9.95], [14.8, 0.74, 4.19], [15.11, 4.63, 5.56], [12.53, 3.43, 1.92], [11.88, 8.86, 6.15], [0.46, 5.2, 10.18], [6.23, 10.68, 10.88], [12.47, 1.47, 6.57], [3.05, 14.99, 11.32], [3.88, 13.73, 8.99], [9.2, 4.65, 1.64], [0.23, 1.14, 14.33], [4.3, 14.06, 0.24], [9.99, 7.52, 12.65], [10.11, 8.57, 2.26], [11.15, 1.04, 14.13]]}}, "density": {"method": "The volume that VASP's r²SCAN+rVV10 gave after the learned potential's quench.", "known_error": "It was about 4% under the measured density in 32 chalcogenide glasses and films.", "g_per_cm3": 5.22}, "thermal_conductivity": {"method": "Calculated by the harmonic theory of Allen and Feldman, in r²SCAN+rVV10 without spin, by our plane-wave PAW DFT code. That relaxed the cell's atoms again at its volume, to 0.003 eV/Å, and found its force constants by perturbation theory, at 300 eV and Γ. They were interpolated to 4×4×4 wavevectors. The long-ranged forces of the Born charges are left out in this cell, where the filled and empty levels at that k-point, which may be a defect's, lie within 0.5 eV, and the levels there are smeared by 0.05 eV. A mode's diffusivity sums its couplings to the others by the heat flux, and we gave that sum's delta function a Gaussian's standard deviation of 0.28 meV, which is four spacings of the lower half of the modes. The modes have Bose–Einstein statistics, and the structure is frozen at every temperature. Anharmonicity, the long free paths of sound waves, any electrons' heat and a film's interfaces are left out.", "known_error": "It usually reads low, and it failed its check on changes. For about 35 chalcogenide glasses and films at room temperature, it gave a median of about 0.75 of the measured value, and 0.6 to 1.15 for eight in ten. Most bulk selenides read about 0.7, as did Ge₂Sb₂Te₅, the best-measured film, while one laboratory's films and two Te-rich glasses mostly read high. It followed the changes among bulk Ge–Ga–Se glasses, but among like tellurides it did worse than assuming none. Other temperatures are unchecked, and many such glasses soften or crystallise below 600 K.", "at_300_k_w_per_m_k": 0.122, "along_x_y_and_z_at_300_k_w_per_m_k": [0.136, 0.12, 0.111], "by_temperature_w_per_m_k": {"100 K": 0.116, "150 K": 0.12, "200 K": 0.121, "250 K": 0.122, "300 K": 0.122, "400 K": 0.123, "500 K": 0.123, "600 K": 0.123}}, "notes_on_the_results": {"remarks": ["One melt gave no relaxation. The relaxation stalled."]}, "run_times": ["r²SCAN+rVV10 relaxation, perturbation theory and Allen–Feldman sums in our DFT code (100 atoms): 3,293 s on 16 vCPUs (AMD EPYC)."]}